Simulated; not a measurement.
{"formula": "Mg4IrZn2", "space_group": "R-3m", "property": "orbital make-up of the electronic states", "method": {"name": "r²SCAN, with Löwdin's projections of the states", "program": "our DFT code", "known_error": "In our tests on 61 crystals, our DFT code and VASP agreed within 0.05 eV on a centre and 1 point on a share nine times in ten, but another choice of orbitals often changes a share by 10 to 60% of itself, and typically moves a centre by 0.1 eV, or by 0.3 for an early metal's d and 0.7 for a metal's p."}, "notes": ["Our DFT code projects the states on free atoms' orbitals, made orthogonal by Löwdin's method, and our own script averages over energy, so counts and shares are approximate.", "A shell's centre is the mean energy of the middle 80% of its filled states, over all its element's atoms, and its marks are the means around their 10% and 90% points. Its count includes its share of the bonds, so a formally empty shell has one too.", "In our tests against measurement (in arXiv:1505.05245 and arXiv:2007.11150), r²SCAN put the d states of Zn and Cd 1.6 to 3.2 eV too high.", "Energies are from the Fermi level, and states are counted down to −12 eV, or −17 for Zn 3d. A shell may have gaps between its marks, so its centre is a mean and needn't be a level. Weight in a distant band can pull a mark far out, and the centre too.", "Densities of states are of both spins, and are converged to about 5%, except beside narrow peaks and in dips. Those at the Fermi level are averaged over about 0.1 eV, so beside a steep edge they take in its tail.", "These states are calculated without spin–orbit coupling, which would split Ir 5d."], "caution": "Some of these results are doubtful; see the notes after them.", "structure": {"cell": {"a": 4.465, "c": 21.686}, "sites": [["Mg", "6c", 0, 0, 0.1263], ["Mg", "6c", 0, 0, 0.3754], ["Ir", "3a", 0, 0, 0], ["Zn", "6c", 0, 0, 0.2554]], "relaxed_in": "r²SCAN", "starting_structure": "a calculated one from the Alexandria database"}, "values": {"filled_shells": {"Ir 5d": {"electrons_per_atom": 8.7, "centre_eV": -2.49, "lower_mark_eV": -3.9, "upper_mark_eV": -1.3}, "Zn 3d": {"electrons_per_atom": 10.0, "centre_eV": -7.69, "lower_mark_eV": -7.8, "upper_mark_eV": -7.6}}, "states_at_the_fermi_level_per_eV_per_atom": 0.24, "mean_states_per_eV_per_atom_in_ranges_from_the_fermi_level": {"−1.5 to 0 eV": 0.39, "−0.3 to 0 eV": 0.25, "0 to 0.3 eV": 0.23, "0 to 1.5 eV": 0.3}, "shares_at_the_fermi_level_percent": {"Ir 5d": 20, "the rest": 80}, "states_at_the_fermi_level_per_eV_per_atom_of_its_element": {"Ir 5d": 0.33, "Zn 3d": 0.003}}, "ground_state": {"method": "r²SCAN", "program": "our DFT code", "energy_above_hull_meV_per_atom": 85, "magnetic_order": "none"}, "notes_on_the_results": {"notes": ["Within 1.5 eV of the Fermi level the density of states, per eV and atom and averaged over about 0.1 eV, is highest (0.55) at −0.85 eV. Within 1.5 eV of the Fermi level it is lowest (0.22) at +0.45 eV.", "The rest of the states lies in shells that aren't named, such as most elements' outer s, or in no orbital, as between the atoms. At the Fermi level it is so large that the named shells are a poor description. Most metals' empty p shells aren't projected on, so their neighbours' counts and shares take in part of that weight."]}, "run_times": {"this_property": ["Our DFT code, r²SCAN single point with density of states (7 atoms, 9×9×9 k-mesh, 17×17×17 k-mesh for the density of states): 14 s on 16 vCPUs (AMD EPYC)."]}}